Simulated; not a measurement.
{"formula": "K4P2Se6·4H2O", "space_group": "Cmce", "property": "a calculation that gave no result", "of": {"calculation": "Bader's analysis"}, "method": {"name": "Bader's analysis, for the crystal as relaxed in r²SCAN", "program": "dft"}, "notes": ["The remaining notes are on the crystal's structure and ground state.", "The gap in r²SCAN is typically 20 to 30% too narrow, by our tests."], "structure": {"cell": {"a": 11.804, "b": 12.677, "c": 11.904}, "sites": [["K", "8e", 0.25, 0.1599, 0.25], ["K", "8f", 0, 0.0345, 0.6399], ["H", "16g", 0.1113, 0.1874, 0.477], ["H", "16g", 0.2059, 0.1059, 0.4966], ["P", "8f", 0, 0.0833, 0.9634], ["O", "16g", 0.1371, 0.1182, 0.452], ["Se", "8f", 0, 0.1892, 0.1089], ["Se", "16g", 0.1542, 0.0953, 0.8617]], "relaxed_in": "r²SCAN", "starting_structure": "a calculated one from the Materials Project"}, "ground_state": {"method": "r²SCAN", "program": "dft", "energy_above_hull_meV_per_atom": 0, "magnetic_order": "none"}, "notes_on_the_results": {"notes": ["The DFT code has no result, since this run didn't finish."]}, "run_times": {"this_calculation": ["r²SCAN single point with Bader charges, stopped by an error, 3 runs (48 atoms, 60 k-points): 14 to 15 min each on 16 vCPUs (AMD EPYC), summing to 44 min."]}}